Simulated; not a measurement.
{"formula": "Cs4SnO4", "space_group": "P2_1/c", "property": "vacancy", "of": {"defect": "O vacancy", "site": ["O", "4e", 0.0812, 0.2251, 0.9802], "charge": 0}, "method": {"name": "r²SCAN+rVV10 supercell, relaxed in a fixed cell", "program": "dft", "known_error": "In 25 pure metals the vacancy's energy was 0.3 eV from the measured one on average and up to 1.1 eV off, and O's in twelve oxides 0.8 eV and up to 1.9; no alloy or metallic compound was checked, and of magnetic compounds only two oxides, whose O vacancies were 0.3 and 0.9 eV too high."}, "notes": ["It is in a supercell of 72 atoms that repeats every 13.1 Å.", "In the compound the chemical potential of O is at most its element's, and wherever it is lower, the vacancy costs less by as much.", "Only the neutral defect was calculated, though in a crystal with a gap a charged one may cost less.", "An element's sites are numbered in the order in which the structure lists them.", "The values leave out spin–orbit coupling.", "The remaining notes are on the crystal's structure and ground state.", "The gap in r²SCAN+rVV10 is typically 20 to 30% too narrow, by our tests."], "values": {"formation_energy_with_its_atom_put_in_its_element_eV": 3.39, "the_same_with_no_atom_moved_eV": 3.86, "element_as": "O₂ molecules", "change_of_net_moment_muB": 0.0}, "structure": {"cell": {"a": 11.756, "b": 7.211, "c": 11.526, "beta": 111.82}, "sites": [["Cs", "4e", 0.068, 0.078, 0.2108], ["Cs", "4e", 0.1549, 0.6171, 0.0744], ["Cs", "4e", 0.3753, 0.6722, 0.8933], ["Cs", "4e", 0.4184, 0.1767, 0.7869], ["Sn", "4e", 0.2387, 0.1208, 0.9885], ["O", "4e", 0.0812, 0.2251, 0.9802], ["O", "4e", 0.2068, 0.5171, 0.3315], ["O", "4e", 0.3166, 0.5368, 0.6379], ["O", "4e", 0.3508, 0.1692, 0.5005]], "relaxed_in": "r²SCAN+rVV10", "starting_structure": "a measured one from the Crystallography Open Database"}, "ground_state": {"method": "r²SCAN+rVV10", "program": "dft", "energy_above_hull_meV_per_atom": 0, "magnetic_order": "none"}, "notes_on_the_results": {"notes": ["Of the sites that DFT relaxed, the cheapest is O1.", "Relaxing moves the nearest atom, Sn, by 0.19 Å inwards. The only distance that shortens by 0.4 Å or more, to under 3.6 Å, is Cs–O, from 3.78 to 3.31 Å.", "The crystal's gap in r²SCAN+rVV10 is 3.18 eV, and the vacancy leaves 4.0 electrons in it, about 0.4 eV above the valence band, and 2.0 electrons in it, about 1.5 eV above the valence band. Further filled levels lie up to about 0.3 eV above the valence band.", "A learned potential (PET-OMat) gave DFT its first guesses, and found no other low minimum by pushing the atoms around this vacancy. From the undistorted crystal, DFT reached the same energy. Also relaxed: O2, 0.07 eV higher (its largest move is Sn's 0.23 Å and its highest filled level lies about 1.4 eV above the valence band); O3, 0.07 eV higher (its largest move is Cs's 0.22 Å and its highest filled level lies about 1.4 eV above the valence band); O4, 0.17 eV higher (its largest move is Sn's 0.26 Å and its highest filled level lies about 1.4 eV above the valence band).", "The remaining notes are on the crystal's structure and ground state.", "An estimate puts this formula's other structure higher. It rests on a stored DFT result in the DFT code's r²SCAN, shifted by a fit to the scale of the DFT code's r²SCAN+rVV10. Only the shift depends on a structure that a learned potential relaxed."]}, "run_times": {"this_property": ["The learned potential PET-OMat, relaxations of a supercell with a vacancy (71 atoms, 4 defect positions): 69 s on 16 vCPUs (AMD EPYC).", "r²SCAN+rVV10 relaxation in a fixed cell, 6 runs (4 k-points): from 25 s to 35 s (both of those: 71 atoms, 5 steps) on 16 vCPUs (AMD EPYC), summing to 3.0 min.", "r²SCAN+rVV10 single point, 18 runs: from 13 s (36 atoms, 16 k-points) to 60 s (71 atoms, 4 k-points, spin-polarised) on 16 vCPUs, summing to 9.0 min.", "r²SCAN+rVV10 single point (36 atoms, 8 k-points): 16 s on 4 vCPUs (Intel Xeon).", "Together these used 3.5 vCPU-hours.", "Its runs, timed or not, include those on the perfect crystal, but not any shared ones behind its element's energy."]}}